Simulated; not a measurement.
{"formula": "Y4AlSe3", "space_group": "Cmmm", "property": "optical response and colour of a metal", "method": {"name": "r²SCAN+rVV10", "program": "dft", "known_error": "In our tests on 21 metals, its reflectance near 633 nm missed the measured one by 4 percentage points in the median, but by 19 to 28 in copper, TiN and AuAl₂, and in an earlier test by 38 in VN."}, "notes": ["The spectrum is that of independent particles, without local fields or spin–orbit coupling. The free electrons' damping isn't calculated, but taken as 0.1 eV. The transitions between bands are smeared by 0.1 eV, and their lifetimes, which would smooth peaks and dips, are left out.", "A reflectance is a flat surface's at normal incidence, and the colour is that of its mirror reflection in daylight. They and ε are means over polarisations. The film is free-standing and has that mean ε, and the sunlight is AM1.5G. The sphere is far smaller than the wavelength, and a value for a range is a mean over photon energy.", "The lowest plasmon is taken as the first energy at which ε₁ rises through zero with an ε₂ under 2, or under 5 if that zero is sharp. The strongest peak of energy loss can lie far higher. Over 8 eV ε₁ often grazes zero, so the plasmon can be many eV wide, and another zero could have counted. Its energy hasn't been tested against measurement."], "caution": "The crystal's structure or ground state is in some doubt; see the notes after the results.", "structure": {"cell": {"a": 8.434, "b": 11.699, "c": 3.996}, "sites": [["Y", "4g", 0.2506, 0, 0], ["Y", "4j", 0, 0.2547, 0.5], ["Al", "2c", 0.5, 0, 0.5], ["Se", "2d", 0, 0, 0.5], ["Se", "4e", 0.25, 0.25, 0]], "relaxed_in": "r²SCAN+rVV10", "starting_structure": "a calculated one from the Alexandria database"}, "values": {"unscreened_plasma_energy_of_free_electrons_eV": 3.57, "least_unscreened_plasma_energy_over_polarisations_eV": 3.32, "polarisation_of_plasmon_and_onset": "along b", "lowest_plasmon_eV": 12.17, "interband_onset_eV": null, "reflectance_percent": {"450 nm": 34, "550 nm": 37, "633 nm": 42, "650 nm": 43}, "permittivity_at_633_nm": {"ε1": -0.12, "ε2": 9.4}, "interband_ε2": {"0.5 eV": 23, "0.75 eV": 22, "1 eV": 19, "1.25 eV": 15, "1.5 eV": 12, "2 eV": 9.0, "3 eV": 5.9, "5 eV": 5.8}, "plasmonic_quality_−ε1/ε2_at_633_nm": 0.01, "colour_CIELAB": {"L*": 68, "a*": 3, "b*": 5, "C*": 6}, "sunlight_absorbed_by_an_opaque_piece_percent": 54, "daylight_through_a_10_nm_film_percent": 46, "width_of_hyperbolic_range_eV": 0.0, "absorption_of_a_small_sphere_in_water_um2_per_um3": {"400 to 700 nm": 26, "700 to 1350 nm": 10}, "mean_interband_ε2_from_800_to_2500_nm": 18}, "ground_state": {"method": "r²SCAN+rVV10", "program": "dft", "energy_above_hull_meV_per_atom": 40, "magnetic_order": "none"}, "notes_on_the_results": {"notes": ["The free electrons' plasma energy is 3.57 eV (3.3 along a, 4.0 along b and 3.3 along c). The plasmon is given for light polarised along b, where the crystal conducts best. That polarisation's ε₁ first rises through zero at 0.92 eV, but with an ε₂ of 16 that is too damped to count as a plasmon. The lowest zero that is sharp, or has little loss, is the plasmon at 12.17 eV.", "Up to 8 eV, the mean ε₂ of the transitions between bands has a local peak of 7.0 at 5.6 eV. For light polarised along b, the ε₂ of the transitions between bands is already over 1 at 0.3 eV, the lowest energy that is looked at, so no onset is given. A clear window, in which it stays under 1 just above the plasmon, is looked for only where the plasmon lies under 5 eV.", "At 633 nm, by axis, ε is 0.79 + 9.5i along a, 0.51 + 10i along b and −1.7 + 8.3i along c. Depending on the polarisation, it reflects 40% along a, 42% along b and 44% along c, a contrast of 4 points.", "Between 0.5 and 5 eV, a small sphere of it in water absorbs with its most prominent peak at 3.04 eV, where its cross-section for each volume is 37 μm² per μm³ and ε is 0.04 + 5.4i for the polarisation that absorbs most. The sphere's plasmon needs ε₁ near −3.5 and a small ε₂.", "From 1.42 eV to 2.30 eV, ε₁ is negative for one polarisation and positive for another, and that is the widest of several such stretches. But to count as hyperbolic it has to be larger in size than ε₂ in both, and no such range is 0.05 eV wide. Within that stretch it comes nearest at 1.56 eV, where ε is −0.25 + 11i along a, 1.4 + 12i along b and −3.5 + 11i along c.", "The remaining notes are on the crystal's structure and ground state.", "Another structure of this formula, one from OQMD in space group Pm-3m, lies 22 meV per atom below the crystal."]}, "run_times": {"this_property": ["r²SCAN+rVV10 single point with independent-particle optics (8 atoms, 300 k-points, 150-point k-mesh for the optics, 124 bands, k·p interpolation between the k-points): 1.9 min on 4 vCPUs (Intel Xeon)."]}}